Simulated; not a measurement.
{"formula": "HfI4", "space_group": "C2/c", "property": "point defect", "of": {"defect": "O on I's site", "site": ["I", "8f", 0.0633, 0.1161, 0.6201]}, "method": {"name": "r²SCAN+rVV10 supercell at one k-point, searched from several starting structures in PBEsol, corrected for its size, and set against HSE06's band edges", "program": "VASP 6.6.1, with our DFT code for the band edges and the permittivity, and pydefect 0.10.1 for the correction", "known_error": "Twenty-four acceptors' levels were 0.26 eV from measured ones on average, and mostly too deep; formation energies were 0.5 eV off for Schottky and Frenkel pairs, nearly all in halides, and a like calculation of neutral oxygen vacancies was 0.8 eV off."}, "notes": ["Only the nearest neighbours are listed, so longer bonds may be left out.", "The remaining notes are on the crystal's structure and ground state.", "The gap of a halide in r²SCAN+rVV10 is typically 25 to 35% too narrow, by our tests.", "With spin–orbit coupling a gap in r²SCAN+rVV10 is usually too narrow, so it needn't be nearer the real one than the gap without."], "caution": "Some of these results are doubtful; see the notes after them.", "structure": {"cell": {"a": 11.801, "b": 11.813, "c": 12.918, "beta": 116.36}, "sites": [["Hf", "8f", 0.0772, 0.1385, 0.1248], ["I", "8f", 0.0535, 0.3658, 0.115], ["I", "8f", 0.0633, 0.1161, 0.6201], ["I", "8f", 0.1742, 0.1172, 0.37], ["I", "8f", 0.1898, 0.3759, 0.8645]], "relaxed_in": "r²SCAN+rVV10", "starting_structure": "a measured one from the Crystallography Open Database"}, "values": {"stable_charges": null, "transition_levels": null, "formation_energy_with_fermi_level_at_valence_band_top_eV": null, "formation_energy_with_fermi_level_in_mid_gap_eV": null}, "ground_state": {"method": "r²SCAN+rVV10", "program": "our DFT code", "energy_above_hull_meV_per_atom": 0, "magnetic_order": "none"}, "notes_on_the_results": {"notes": ["Charges from +1 to −1 were calculated, in a supercell of 60 atoms whose images lie 11.8 Å apart. There, at one mean-value k-point, away from Γ, VASP relaxed eleven defect structures with PBEsol, and then, with r²SCAN+rVV10, the best at each charge that the defect held. A relaxation stops, often at its first step in the second functional, once it is predicted to gain under 4 meV more in the first or 8 meV in the second, and that gain is counted. One that runs out of steps may have up to 50 meV left. The size correction (after Kumagai and Oba) uses a static permittivity of 5.5 to 9.0 by axis. Of three sites it is on the one that is lowest at a charge of −1, by 0.02 and 1.52 eV in PBEsol. Its other charges were started only there, and on another site its levels may differ. Of the four sites that I has, only three were calculated.", "The band edges are HSE06's, by our DFT code, 2.9 eV apart. Aligned by the mean electrostatic potential, HSE06's valence-band top lies 0.31 eV below r²SCAN+rVV10's, and its conduction-band bottom 0.24 eV above r²SCAN+rVV10's, whose gap is 2.31 eV with the supercell's settings. These values leave out spin–orbit coupling, which narrows the ground state's gap by 0.28 eV. Unless it is said below, a deep level stays put while those edges move, so its depth changes by that edge's shift.", "The defect's levels aren't settled, since at a charge of +1 a run didn't finish or didn't settle.", "The study goes on without counting those runs of the defect, so none of the numbers below is settled. As the Fermi level rises through the gap, the defect's charge goes from 0 to −1. (0/−1) lies 1.11 eV above the valence-band top and 1.75 eV below the conduction-band bottom: its hole traps itself on a pair of I that were 4.13 Å apart. That comes from the closed shell's own orbital, counted from the band edge, which avoids the self-interaction that spreads such a carrier. This level moves with that edge, so HSE06's shift is no part of its depth. A missing state could only deepen the acceptor level.", "At a charge of −1, it has 2 Hf at 1.93 to 1.98 Å, where I had 2 Hf at 2.86 to 3.01 Å, and lies 1.1 Å off the site. At a charge of 0 the defect has the trapped hole. It is shared by two I, which close from 4.13 to 3.38 Å and hold 55% and 25% of its orbital.", "Formation energy, not settled: 1.52 eV with the Fermi level in mid-gap (1.83 eV at the valence-band top and 0.08 eV at the conduction-band bottom), under the conditions of growth that favour the defect most, with chemical potentials, counted from the elements at 0 K, of −5.36 eV for O and −1.06 eV for I, in equilibrium with I₂ gas at 1000 K and 1 bar and solid HfO₂ from the Materials Project.", "At a charge of 0 the defect can capture an electron from the conduction-band bottom, which frees 1.75 eV. Its luminescence isn't settled, since its levels aren't, so these numbers are only for information. The atoms then move, by 9.2 amu^½ Å in mass-weighted distance, and give 0.64 eV to phonons, so the emission peaks at 1.11 eV. Of that relaxation, 0.09 eV is the correction for the cell's size, mostly for the ions' polarisation beyond it. The motion and its forces are only those within the cell. By the forces that set off that motion, the phonons' mean energy is 15 meV, and so the Huang–Rhys factor is 42. That makes the band 0.23 eV wide at half its height in the cold, and 0.43 eV at 300 K. The two states' parabolas cross 0.48 eV up, which is the classical barrier to capture without light. Any error in HSE06's gap passes into these energies.", "At a charge of +1 at least one starting structure didn't settle, or rearranged the whole cell, and is left out.", "The remaining notes are on the crystal's structure and ground state.", "The ground state's band edges weren't searched for again with spin–orbit coupling, so its gap with that may be too wide."]}, "run_times": {"this_property": ["Our DFT code, r²SCAN single point (20 atoms, 12 k-points): 16 s on 4 vCPUs (AMD EPYC).", "Our DFT code, r²SCAN single point (20 atoms, 75 k-points): 20 s on 16 vCPUs (AMD EPYC).", "Our DFT code, r²SCAN single point with band energies, 2 runs (20 atoms): 16 s (30 k-points, bands at 4 k-points) and 37 s (12 k-points, bands at 42 k-points) on 16 vCPUs.", "Our DFT code, r²SCAN single point with band energies (20 atoms, 12 k-points, bands at 5 k-points): 25 s on 4 vCPUs (AMD EPYC).", "Our DFT code, HSE06 single point with band energies (20 atoms, 12 k-points, bands at 1 k-point): 6.4 min on 32 vCPUs (Intel Xeon).", "Our DFT code, r²SCAN DFPT Γ-point phonons, permittivity and Born charges with their ground state (20 atoms, 24 k-points, further k-points of its own for the field's response): 4.4 min on 16 vCPUs (Intel Xeon).", "pydefect, finite-size charge corrections, 15 runs: 2 to 3 s each on 4 vCPUs, summing to 32 s.", "Its runs, timed or not, include those on the perfect crystal, and any on an element, but not those behind its hull of competing phases."]}}